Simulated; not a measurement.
{"formula": "Bi2V3S6", "space_group": "P6_3/mcm", "property": "band gap", "method": {"name": "HSE06, without phonons or spin–orbit coupling", "program": "dft", "known_error": "In our tests HSE06 left no gap in two magnets that are measured to have one of about 1 eV or more."}, "notes": ["The calculation keeps the crystal's symmetry, so it could miss a gap that needs orbitals or charges to order, or atoms to pair.", "The remaining notes are on the crystal's structure and ground state.", "Without a U, r²SCAN can turn an insulating sulfide or selenide with moments into a metal, as r²SCAN did GaV₄S₈ in our tests, though most such metals had no gap in HSE06 either.", "r²SCAN can give a metal moments that are too large, or that the real one lacks, and can choose the wrong order."], "caution": "The crystal's structure or ground state is in some doubt; see the notes after the results.", "structure": {"cell": {"a": 5.619, "c": 16.94}, "sites": [["Bi", "4d", "1/3", "2/3", 0], ["V", "6g", 0.3219, 0, 0.25], ["S", "4e", 0, 0, 0.1616], ["S", "8h", "1/3", "2/3", 0.1666]], "relaxed_in": "r²SCAN", "starting_structure": "a guess, made by putting other elements into another crystal's structure, and relaxing or resizing it with learned potentials"}, "values": {"band_gap_eV": 0.0}, "ground_state": {"method": "r²SCAN", "program": "dft", "energy_above_hull_meV_per_atom": 55, "band_gap_eV": 0.0, "band_gap_with_spin_orbit_eV": 0.0, "magnetic_order": "antiferromagnetic"}, "notes_on_the_results": {"notes": ["The bands touch, cross or nearly do, so any gap is under 0.05 eV.", "The band edges aren't followed once the gap has closed, so how far the bands overlap or have crossed is unknown.", "The remaining notes are on the crystal's structure and ground state.", "In its magnetic order, a distortion shifts atoms by up to 0.03 Å, which is averaged out in the structure that is given.", "Spin–orbit coupling takes the ground state's density of states at the Fermi level from 0.11 to 0.09 per eV per atom."]}, "run_times": {"this_property": ["HSE06 single point with band energies, 3 runs (44 atoms, 8 k-points, spin-polarised): from 82 s to 2.6 min (both of those: bands at 6 k-points) on 32 vCPUs (AMD EPYC), summing to 6.3 min.", "PBEsol+U single point, 5 runs (44 atoms, 4 k-points, spin-polarised): 20 to 32 s each on 4 vCPUs (AMD EPYC), summing to 2.3 min.", "PBEsol+U search for the lowest filling of the orbitals (44 atoms, 4 k-points, spin-polarised, light settings): 88 s on 16 vCPUs (AMD EPYC).", "HSE06 single point (44 atoms, 8 k-points, spin-polarised): 56 s on 32 vCPUs (AMD EPYC).", "Together these used 4.4 vCPU-hours."]}}